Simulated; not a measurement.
{"formula": "Ca6Si2O", "space_group": "Fm-3m", "property": "Seebeck coefficient against doping and temperature", "of": {"carriers": "electrons"}, "method": {"name": "Boltzmann equation at a constant relaxation time, on HSE06's bands with spin–orbit coupling, as our own script fitted them to its levels and r²SCAN's", "program": "The DFT code and BoltzTraP2 26.3.1", "known_error": "In our tests on 16 doped crystals with gaps under 1 eV in r²SCAN, it missed 66 measured coefficients by 20 μV/K in the median, and nine in ten by under 70."}, "notes": ["BoltzTraP2 interpolated the bands from 108 k-points that symmetry leaves distinct, and misses further points near the edges by about 2 meV.", "Each mass is that of one parabolic band with as many electrons and the same conductivity or Seebeck coefficient. Those are of the electrons alone, and count the undoped crystal's own among them.", "While one sign of carrier conducts, the coefficient depends on how the relaxation time changes with energy, and not on its length. The second set of values has scattering in proportion to the density of states, which in doped crystals missed measurements by more, nearly always falling short, and sometimes had the wrong sign.", "Doping only moves the Fermi level in the static crystal's bands, which is crude at 10²¹ per cm³. Phonon drag and polarons are left out, and whether the crystal can be so doped or so heated isn't calculated."], "caution": "Some of these results are doubtful; see the notes after them.", "values": {"net_doping_per_cm3": [1e+18, 1e+19, 1e+20, 1e+21], "seebeck_coefficient_microvolt_per_K": {"300 K": [-368, -182, -57, null], "600 K": [-461, -270, -108, -57], "900 K": [-353, -321, -156, -87]}, "seebeck_coefficient_with_scattering_by_density_of_states_microvolt_per_K": {"300 K": [-313, -132, -23, null], "600 K": [-402, -210, -52, 33], "900 K": [-369, -257, -84, 26]}, "conductivity_over_relaxation_time_1e18_per_ohm_m_s": {"300 K": [0.15, 1.4, 11, null], "600 K": [0.13, 1.2, 10, 45], "900 K": [0.3, 1.1, 8.8, 45]}, "undoped_seebeck_coefficient_microvolt_per_K": {"600 K": -463, "900 K": -325}, "undoped_seebeck_coefficient_with_scattering_by_density_of_states_microvolt_per_K": {"600 K": -594, "900 K": -387}, "undoped_conductivity_over_relaxation_time_1e18_per_ohm_m_s": {"600 K": 0.014, "900 K": 0.25}, "undoped_carriers_of_each_sign_per_cm3": {"600 K": 9.8e+16, "900 K": 2.1e+18}, "fermi_level_above_the_conduction_band_bottom_eV": {"300 K": [-0.05, 0.02, 0.17, null], "600 K": [-0.15, -0.03, 0.15, 0.49], "900 K": [-0.21, -0.1, 0.11, 0.47]}, "conductivity_mass_in_electron_masses": {"300 K": [0.19, 0.2, 0.26, null], "600 K": [0.22, 0.23, 0.28, 0.62], "900 K": [0.27, 0.27, 0.32, 0.63]}, "seebeck_mass_in_electron_masses": {"300 K": [0.38, 0.38, 0.42, null], "600 K": [0.4, 0.4, 0.43, 0.96], "900 K": [0.43, 0.43, 0.47, 1.0]}, "highest_power_factor_over_relaxation_time_1e10_W_per_m_K2_s": {"300 K": 4.9, "600 K": 15, "900 K": 34}, "doping_at_that_power_factor_per_cm3": {"300 K": 2e+19, "600 K": 1e+21, "900 K": 1e+21}, "seebeck_coefficient_at_that_power_factor_microvolt_per_K": {"300 K": -139, "600 K": -57, "900 K": -87}, "with_a_coefficient_of_at_least_100_microvolt_per_K": {"highest_power_factor_over_relaxation_time_1e10_W_per_m_K2_s": {"600 K": 12, "900 K": 22}, "doping_at_that_power_factor_per_cm3": {"600 K": 5e+19, "900 K": 1e+20}, "seebeck_coefficient_at_that_power_factor_microvolt_per_K": {"600 K": -147, "900 K": -140}}, "gap_of_these_bands_eV": 0.73}, "structure": {"cell": {"a": 9.538}, "sites": [["Ca", "24e", 0.2462, 0, 0], ["Si", "8c", 0.25, 0.25, 0.25], ["O", "4a", 0, 0, 0]], "relaxed_in": "r²SCAN", "starting_structure": "a calculated one from the Alexandria database"}, "ground_state": {"method": "r²SCAN", "program": "dft", "energy_above_hull_meV_per_atom": 89, "magnetic_order": "none"}, "notes_on_the_results": {"notes": ["The bands are r²SCAN's, corrected by a fit to HSE06's own levels at 43 k-points. Near the edges the fit misses a point that is left out of it by about 3 meV, on average.", "The bands have a gap of 0.73 eV, against a gap of 0.46 eV in r²SCAN with spin–orbit coupling.", "Within 0.3 eV of their bottom, the conduction bands have minima at Γ (one valley, shared by 2 bands).", "The undoped crystal's own electrons and holes change the coefficient by 10 μV/K or more up to 10¹⁸ per cm³ at 900 K, and the second set's often at heavier doping and lower temperature too. Those values hang on the gap, and on giving electrons and holes the same relaxation time.", "The undoped values hang on the gap, and the coefficient above all on the assumption that electrons and holes have the same relaxation time. At 600 K they hold only for a perfect crystal, since a real one's defects can outnumber so few carriers. At 300 K the gap is too wide for the sums to give them.", "A null Seebeck coefficient at one doping is where the Fermi level would lie over 0.5 eV beyond the gap, which wasn't calculated.", "The highest power factor is sought among the dopings of 10¹⁷ to 10²¹ per cm³ that give the coefficient the carriers' own sign, and leave the Fermi level within 0.5 eV of the gap. At 600 and 900 K it is still rising at one of those limits. At 600 and 900 K its coefficient is under 100 μV/K in size, so the carriers' own conduction of heat would leave a poor thermoelectric.", "The remaining notes are on the crystal's structure and ground state.", "Another structure of this formula, one from Alexandria in space group P2_1/c, lies 22 meV per atom below the crystal.", "In r²SCAN, a gap as narrow as this crystal's is often half the real one, or less."]}, "run_times": {"this_property": ["r²SCAN+SOC single point with band energies, 4 runs (9 atoms, 5×5×5 k-mesh): from 5 s (bands at 16 k-points) to 20 s (bands at 69 k-points) on 16 vCPUs, summing to 48 s.", "r²SCAN+SOC single point with band energies, 2 runs (9 atoms, 5×5×5 k-mesh, bands at 4 k-points): 11 to 12 s each on 4 vCPUs (AMD EPYC).", "Gaussian-process model of a hybrid's correction to the bands, 3 runs: 1 s each on 4 vCPUs, summing to 3 s.", "HSE06+SOC single point with band energies, 2 runs (9 atoms, 3×3×3 k-mesh, light settings): 55 s (bands at 17 k-points) and 67 s (bands at 22 k-points) on 16 vCPUs (AMD EPYC).", "BoltzTraP2, band interpolation and Boltzmann transport (9 atoms, 12 bands, 108 irreducible k-points): 9 s on 4 vCPUs (AMD EPYC).", "BoltzTraP2, band interpolation and search for valleys (9 atoms, 12 bands, 108 irreducible k-points): 7 s on 4 vCPUs (AMD EPYC).", "Together these used 48 vCPU-minutes."]}}